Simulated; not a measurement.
{"formula": "Mg2Co3P", "space_group": "R-3m", "property": "magnetic ground state among collinear orders", "method": {"name": "r²SCAN", "program": "dft", "known_error": "On metals of V to Ni other than oxides and halides in our tests, it told rightly whether a magnet has a net moment or is an antiferromagnet in 82 of 96, made strong magnets' net moments 14% too large on average, and gave moments to 13 of 22 that have no magnetic order. Its competing phases and elements may have used any of our builds. Put on one zero, their energies agreed within 0.13 meV per atom in nine of ten, but about one magnetic run in fifty ended in another state."}, "notes": ["The moments are spins alone, and a site's is that within a sphere whose radius is about 0.4 of its atom's shortest bond.", "Moments that are too large can reverse the polarisation's sign, as they do in iron.", "r²SCAN puts the magnetic metals Cr, Fe and Co too low in energy beside many of their compounds, so one that has been made can seem unstable, most of all where that element is among its competing phases.", "In our tests r²SCAN made most magnetic metals' net moments too large, a few by over half. A weak moment can be several times too large, and even a large one may not be real."], "caution": "Some of these results are doubtful; see the notes after them.", "structure": {"cell": {"a": 4.912, "c": 10.821}, "sites": [["Mg", "6c", 0, 0, 0.3758], ["Co", "9d", 0.5, 0, 0.5], ["P", "3a", 0, 0, 0]], "relaxed_in": "r²SCAN", "starting_structure": "a calculated one from the Alexandria database"}, "values": {"magnetic_order": "ferromagnetic", "kind_of_order_is_decided_in_this_method": true, "net_moment_μB_per_formula_unit": 2.22, "magnetisation_T": 0.34, "site_moments_μB": {"Mg": -0.06, "Co": 0.89, "P": -0.03}, "spin_polarisation_at_fermi_level_percent": -19, "list_of_orders": [{"order": "parallel spins", "energy_meV_per_magnetic_atom": 0}, {"order": "spins opposed in none of the Co–Co pairs at 2.46 Å and all at 3.88 Å (1.2 μB on Co)", "energy_meV_per_magnetic_atom": 13.6}, {"order": "spins opposed in 1/3 of the Co–Co pairs at 2.46 Å and 2/3 at 3.88 Å", "energy_meV_per_magnetic_atom": 79}, {"order": "spins opposed in 1/3 of the Co–Co pairs at 2.46 Å and 1/3 at 3.88 Å", "energy_meV_per_magnetic_atom": 82}]}, "ground_state": {"method": "r²SCAN", "program": "dft", "energy_above_hull_meV_per_atom": 89}, "notes_on_the_results": {"notes": ["By their coarse meshes of k-points, the list's energies can be several meV off.", "The polarisation is averaged over about 0.1 eV, and is negative since it favours the minority spin.", "This is the lowest state found from ten collinear starts. The list's distances and energies, per Co, are from rougher runs with fewer k-points, on the structure relaxed from parallel spins. With the two compared states relaxed and with the full k-points, the best other state lies 11.8 meV per Co higher. The list leaves out further states, from +88 up."]}}